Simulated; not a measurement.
{"formula": "LuVO4", "space_group": "I4_1/amd", "property": "a calculation that gave no result", "of": {"calculation": "a search for hops in a learned potential", "settings": {"ion": "O", "by": "interstitial"}}, "method": {"name": "a search for hops in a learned potential, for the crystal as relaxed in r²SCAN", "program": "UPET 0.3.1, and the DFT code"}, "notes": ["The remaining notes are on the crystal's structure and ground state.", "In our tests on thirteen oxides of pentavalent V, the gap in r²SCAN was from 13% narrower than the measured one to 30% wider, and more often wider."], "structure": {"origin_choice": 2, "cell": {"a": 7.016, "c": 6.215}, "sites": [["Lu", "4a", 0, 0.75, 0.125], ["V", "4b", 0, 0.25, 0.375], ["O", "16h", 0, 0.0631, 0.1996]], "relaxed_in": "r²SCAN", "starting_structure": "a measured one from the Crystallography Open Database"}, "ground_state": {"method": "r²SCAN", "program": "dft", "energy_above_hull_meV_per_atom": 0, "magnetic_order": "none"}, "notes_on_the_results": {"notes": ["No barrier is given for interstitial O, since the search in the learned potential failed to reach the saddle of a hop that may decide the barrier, and a second search, in PET-OMat, gave no sound path either. So DFT had no sound path to calculate. The search ran in the learned potential PET-MAD, in a supercell of 48 atoms that repeats every 9.4 Å, with the crystal's lattice held. The interstitial and its saddles were then relaxed again in a cell of 288 atoms (15.9 Å), whose energies are given. The potential has no notion of charge. The interstitial is at (0.29, 0.15, 0.00), with 1 V at 1.86 Å and 1 O at 1.48 Å. Energies are counted from the interstitial's lowest form. The lowest hops are one in which 2 atoms move together, by 0.79 and 0.79 Å, with its saddle at 0.06 eV; one in which 2 atoms move together, by 2.45 and 2.43 Å, at 0.73 eV (1.70 in the smaller cell); one in which 2 atoms move together, by 2.43 and 0.79 Å, at 0.98 eV (1.20 in the smaller cell); one in which 2 atoms move together, by 2.45 and 0.79 Å, at 1.70 eV in the smaller cell. A saddle that is given only for the smaller cell couldn't be followed into the larger. Of 16 candidate hops, 6 were followed to a saddle, and 2 of those proved to be several hops in a row. As the potential relaxes them, without DFT, the hops that it followed to a saddle cross the crystal in all three directions at 0.98 eV, which fails a check and may be far off. That figure doesn't count as a value. Halfway along, and roughly relaxed by the potential in the smaller cell, one hop whose saddle wasn't reached lies at 0.44 eV. The search broke down there, so that is no result. Its band had its highest image at 9.70 eV when given up, which is no result either. The search was then repeated with PET-OMat as the potential. As the potential relaxes them, without DFT, the hops that it followed to a saddle cross the crystal in all three directions at 0.88 eV. That figure doesn't count as a value. Every barrier, place, length and energy here, but the perfect crystal's, comes from structures that the learned potential relaxed and DFT didn't. Fixed settings of the search for hops, unless a run says otherwise: BFGS relaxes the defect's forms to 0.015 eV/Å or for 150 steps, whichever comes first. A band starts with 5 to 9 images between its ends, and has springs of 1 eV/Å² and the improved tangent. FIRE moves it to 0.3 eV/Å or for 25 steps, and then, with its top image climbing and looser limits for the others, to 0.04 eV/Å or for 80 steps. A band that passes a resting place is split there. A top image that hasn't settled is then moved on its own, by BFGS. A hop is given up if its ends relax to other places, if over 0.12 eV/Å is left on its top image, or if an atom jumps over 2.2 Å between images. In a larger cell BFGS relaxes each form and saddle to 0.01 eV/Å or for 110 steps, with a saddle kept from moving along its band. Any band still running 120 minutes into the search is stopped, and so is any relaxation at 180 minutes. Within one search, any second potential only recalculates the energies, with no atom moved, and its figures aren't given here.", "In hindsight, the atoms don't move in step in the hops whose moves are 2.45 and 2.43 Å; and 2.45 and 0.79 Å, though they're said to move together. At the top of each path, at least one of them has under a third of the fastest one's pace, for the length of its move."]}, "run_times": {"this_calculation": ["The learned potential PET-MAD, relaxations and nudged elastic bands for an interstitial's hops (49 atoms, at least 6 paths, minima and saddles relaxed again with 289 atoms): 41 min on 16 vCPUs (AMD EPYC).", "The learned potential PET-OMat, relaxations and nudged elastic bands for an interstitial's hops (49 atoms, at least 14 paths, minima and saddles relaxed again with 289 atoms): 42 min on 16 vCPUs (AMD EPYC).", "Together these used 22 vCPU-hours."]}}